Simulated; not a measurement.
{"material": "amorphous As₁₁Ge₁₁Se₆₂Te₁₆", "nominal_atomic_percent": {"As": 11.0, "Ge": 11.0, "Se": 62.0, "Te": 16.0}, "how_its_cells_were_made": "A learned potential (a NEP) cooled 6 melts of about 100 atoms (starting temperature 1200 K) at 0.7 K/ps, under 0.3 GPa, and another, PET-MAD, annealed them. VASP, in r²SCAN+rVV10 without spin, then relaxed each glass's atoms and volume at 0 K. The melts were cooled under a load, which was chosen to bring six trial glasses near their measured densities. So fast a quench leaves more disorder than a real glass has, and the composition may really crystallise or unmix.", "cell": "Number 4 of 6. One cell's values scatter about the glass's.", "atoms_in_the_cell": {"As": 12, "Ge": 11, "Se": 63, "Te": 16}, "structure": {"method": "A learned potential's quench, last relaxed in r²SCAN+rVV10 by our DFT code.", "cubic_cell_side_angstrom": 14.674, "positions_angstrom": {"As": [[1.87, 10.33, 1.43], [7.87, 2.86, 2.87], [11.92, 9.55, 4.73], [7.14, 5.36, 5.61], [13.13, 3.59, 3.29], [7.2, 13.61, 8.69], [4.93, 0.8, 12.4], [11.27, 9.3, 11.14], [6.65, 6.55, 13.57], [13.12, 7.38, 13.41], [1.0, 3.49, 13.75], [9.82, 11.64, 2.21]], "Ge": [[12.51, 1.39, 6.13], [14.12, 13.26, 7.92], [11.69, 7.93, 7.68], [0.28, 5.79, 1.25], [4.28, 6.71, 4.44], [6.37, 10.52, 8.95], [12.32, 12.79, 4.81], [4.09, 10.17, 4.22], [2.29, 13.3, 14.01], [3.95, 3.79, 6.75], [4.52, 3.43, 10.37]], "Se": [[4.13, 10.99, 1.96], [7.95, 10.34, 3.08], [2.37, 5.08, 0.34], [1.15, 0.01, 12.39], [10.31, 11.47, 11.37], [12.99, 9.7, 12.78], [7.78, 11.66, 7.41], [6.27, 3.84, 7.32], [13.32, 7.98, 5.94], [8.87, 3.91, 4.84], [11.22, 4.78, 2.31], [3.1, 5.99, 6.39], [3.82, 2.94, 12.59], [13.47, 11.06, 3.66], [8.47, 0.49, 12.44], [8.44, 4.38, 1.01], [4.47, 12.05, 5.58], [5.61, 12.43, 10.12], [6.25, 4.44, 0.03], [1.38, 12.95, 6.56], [11.46, 8.33, 2.71], [2.04, 8.99, 4.63], [12.55, 0.28, 0.42], [11.16, 3.55, 12.14], [1.25, 10.63, 6.91], [5.7, 4.98, 3.69], [14.63, 5.45, 3.56], [12.6, 3.73, 5.63], [6.08, 1.6, 10.37], [5.62, 0.23, 7.28], [1.75, 13.49, 10.46], [2.7, 7.46, 2.84], [10.27, 0.73, 6.4], [0.18, 6.21, 10.56], [10.45, 6.44, 3.78], [9.98, 12.79, 4.33], [0.71, 12.39, 0.85], [9.59, 8.7, 6.81], [3.78, 11.66, 13.15], [10.38, 14.44, 9.97], [1.23, 4.26, 11.42], [14.45, 8.04, 0.67], [13.45, 0.15, 4.32], [2.82, 3.06, 8.72], [5.46, 5.63, 10.22], [9.76, 1.36, 2.82], [4.64, 9.04, 8.14], [3.65, 0.17, 0.57], [3.34, 2.04, 5.31], [7.72, 9.02, 10.28], [8.68, 13.44, 1.09], [6.76, 0.93, 14.01], [11.78, 13.49, 13.37], [4.65, 6.57, 12.22], [5.77, 8.54, 4.69], [12.79, 9.32, 9.27], [5.78, 8.3, 0.34], [12.17, 12.2, 7.1], [14.59, 12.1, 9.98], [7.6, 12.03, 14.14], [11.39, 5.7, 8.49], [13.58, 4.36, 14.62], [10.79, 6.99, 14.19]], "Te": [[7.99, 7.42, 8.34], [3.1, 3.19, 2.95], [9.69, 1.88, 8.67], [2.55, 10.11, 9.07], [10.63, 6.05, 11.83], [1.63, 1.22, 1.86], [13.92, 5.25, 8.41], [8.69, 2.87, 11.53], [14.01, 1.17, 8.26], [8.17, 8.46, 1.4], [10.76, 2.08, 0.52], [12.53, 0.2, 11.34], [9.29, 10.22, 13.69], [7.07, 0.17, 5.22], [2.31, 9.61, 13.63], [5.22, 13.55, 3.62]]}}, "density": {"method": "The volume that VASP's r²SCAN+rVV10 gave after the learned potential's quench.", "known_error": "It was about 4% under the measured density in 32 chalcogenide glasses and films.", "g_per_cm3": 4.58}, "thermal_conductivity": {"method": "Calculated by the harmonic theory of Allen and Feldman, in r²SCAN+rVV10 without spin, by our plane-wave PAW DFT code. That relaxed the cell's atoms again at its volume, to 0.003 eV/Å, and found its force constants by perturbation theory, at 300 eV and Γ. They were interpolated to 4×4×4 wavevectors, with the long-ranged forces of the Born charges. A mode's diffusivity sums its couplings to the others by the heat flux, and we gave that sum's delta function a Gaussian's standard deviation of 0.34 meV, which is four spacings of the lower half of the modes. The modes have Bose–Einstein statistics, and the structure is frozen at every temperature. Anharmonicity, the long free paths of sound waves, any electrons' heat and a film's interfaces are left out.", "known_error": "It usually reads low, and it failed its check on changes. For about 35 chalcogenide glasses and films at room temperature, it gave a median of about 0.75 of the measured value, and 0.6 to 1.15 for eight in ten. Most bulk selenides read about 0.7, as did Ge₂Sb₂Te₅, the best-measured film, while one laboratory's films and two Te-rich glasses mostly read high. It followed the changes among bulk Ge–Ga–Se glasses, but among like tellurides it did worse than assuming none. Other temperatures are unchecked, and many such glasses soften or crystallise below 600 K.", "at_300_k_w_per_m_k": 0.14, "along_x_y_and_z_at_300_k_w_per_m_k": [0.108, 0.147, 0.165], "by_temperature_w_per_m_k": {"100 K": 0.128, "150 K": 0.135, "200 K": 0.138, "250 K": 0.139, "300 K": 0.14, "400 K": 0.141, "500 K": 0.141, "600 K": 0.142}}, "dielectric_response": {"method": "Perturbation theory in r²SCAN+rVV10 by our DFT code, on one shifted k-point, with the ions' part from the harmonic modes at Γ. One soft mode can dominate that part in a cell.", "known_error": "These weren't checked against measurements, and defect levels in a quenched cell's gap can inflate them. In 99 chalcogenide cells the electronic constant was a median 6% above that of a method in VASP, and the static one 9%. In this cell, the program warned that the k-points may be too few for this response.", "electronic_dielectric_constant": 8.72, "static_dielectric_constant": 12.2, "mean_born_charges_e": {"As": 1.8, "Ge": 2.6, "Se": -0.98, "Te": 0.71}}, "run_times": ["r²SCAN+rVV10 relaxation, perturbation theory with a field and Allen–Feldman sums in our DFT code (102 atoms): 3,068 s on 16 vCPUs (AMD EPYC)."]}